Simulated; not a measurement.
{"formula": "Ba3NiTa2O9", "space_group": "P-3m1", "property": "dielectric response", "method": {"name": "r²SCAN+U (U = 2.4 eV on Ni) finite displacements for the vibrations and the Born charges, by forces and Berry phases, and HSE06 perturbation theory for the electronic permittivity, at 0 K, in its magnetic order and averaged over that order's domains", "program": "dft", "known_error": "In our tests of this method on magnetic insulators in which HSE06 gave a value, most of them with a U, the electronic permittivity was typically 5% from the measured one (12 crystals, whose mean errors reached 10%), and the static one typically 7% (15, many measured at room temperature, whose mean errors reached 21%)."}, "notes": ["The indices and the reflectance, at normal incidence, hold well below the gap and above the vibrations, and the polarisability is by Clausius and Mossotti's relation. A single permittivity is a mean over directions, and the single index and the reflectance follow from the mean electronic permittivity. The principal indices are listed lowest first, and the birefringence is their spread.", "Tensors have x along a and y in the plane of a and b, and a Born tensor is that of the atom at its site's listed position, with a row for each direction of the field. An element's sites are numbered in the structure's order.", "The listed frequencies are harmonic, at Γ and transverse, with each degenerate set given once. Stability away from Γ wasn't calculated.", "The values leave out spin–orbit coupling.", "The remaining notes are on the crystal's structure and ground state.", "In our tests on oxides of divalent Mn or Ni, the gap in r²SCAN with a U was mostly too narrow, by up to 1.8 eV.", "With spin–orbit coupling a gap in r²SCAN+U is usually too narrow, so it needn't be nearer the real one than the gap without.", "r²SCAN+U can choose the wrong magnetic order, or give one to a crystal that really has none."], "caution": "Some of these results are doubtful; see the notes after them.", "structure": {"cell": {"a": 5.764, "c": 7.09}, "sites": [["Ba", "1a", 0, 0, 0], ["Ba", "2d", "1/3", "2/3", 0.3387], ["Ni", "1b", 0, 0, 0.5], ["Ta", "2d", "1/3", "2/3", 0.8233], ["O", "3e", 0.5, 0, 0], ["O", "6i", 0.1715, 0.8285, 0.6751]], "relaxed_in": "r²SCAN+U (U = 2.4 eV on Ni)", "starting_structure": "a measured one from the Crystallography Open Database"}, "values": {"static_permittivity": 25.8, "electronic_permittivity": 4.34, "ionic_permittivity": 21.4, "refractive_index": 2.08, "principal_refractive_indices": [2.072, 2.088, 2.088], "birefringence": 0.015, "reflectance_below_the_gap": 0.123, "electronic_polarisability_Å3_per_formula_unit": 25.6, "static_permittivity_tensor": [[27.6, 0, 0], [0, 27.6, 0], [0, 0, 22.2]], "electronic_permittivity_tensor": [[4.36, 0, 0], [0, 4.36, 0], [0, 0, 4.3]], "born_charges_e": [{"site": "Ba1", "mean": 2.77, "tensor": [[2.97, 0, 0], [0, 2.97, 0], [0, 0, 2.36]]}, {"site": "Ba2", "mean": 2.8, "tensor": [[2.7, 0, 0], [0, 2.7, 0], [0, 0, 3.0]]}, {"site": "Ni", "mean": 2.58, "tensor": [[2.56, 0, 0], [0, 2.56, 0], [0, 0, 2.64]]}, {"site": "Ta", "mean": 6.66, "tensor": [[6.78, 0, 0], [0, 6.78, 0], [0, 0, 6.4]]}, {"site": "O1", "mean": -2.96, "tensor": [[-1.91, 0, 0], [0, -4.05, -1.64], [0, -1.44, -2.93]]}, {"site": "O2", "mean": -2.56, "tensor": [[-2.95, 0.61, -0.77], [0.61, -2.24, 0.44], [-0.81, 0.47, -2.5]]}], "infrared_active_frequencies_cm-1": [99, 112, 133, 135, 167, 216, 222, 234, 275, 283, 411, 433, 515, 556, 615, 813], "permittivity_that_each_adds": [0.15, 0.11, 1.61, 2.29, 0.72, 0.99, 6.12, 4.81, 0.6, 2.76, 0.0, 0.01, 0.48, 0.44, 0.34, 0.0], "other_optical_frequencies_cm-1": [101, 105, 160, 178, 187, 213, 262, 273, 379, 426, 577, 791], "highest_polar_longitudinal_frequency_cm-1": 814}, "measured": ["Measured: static permittivity 23 (perovskite, ceramic, microwave frequency).", "Measured: static permittivity 23 (polycrystal, microwave permittivity).", "Measured: static permittivity 23 (ceramic, at 7 GHz)."], "ground_state": {"method": "r²SCAN+U", "program": "dft", "energy_above_hull_meV_per_atom": 0, "magnetic_order": "antiferromagnetic"}, "notes_on_the_results": {"notes": ["Perturbation theory here doesn't take r²SCAN with spin, so the electronic permittivity is HSE06's, on the same structure. The field's k-mesh was a little too coarse. So HSE06's response is corrected by half of the change that PBEsol+U shows from that mesh to a converged one, since HSE06's electronic permittivity changed by about that share in our tests. Uncorrected, the mean electronic permittivity is 4.30.", "Of the 21.4 that the ions add to the mean permittivity, 6.12 comes from the vibration at 222 cm⁻¹ (kinetic energy 53% O, 28% Ta and 17% Ni), 4.81 from that at 234 cm⁻¹ (51% O and 49% Ni) and 2.76 from that at 283 cm⁻¹ (67% O and 28% Ta). The lowest vibration that adds 0.1 or more is at 99 cm⁻¹ (90% Ba), and adds 0.15. The polar vibrations' mean frequency, weighted by what each adds and taken over inverse squares, is 198 cm⁻¹.", "The lowest optical vibration's kinetic energy is 90% Ba, and the highest one's 100% O.", "The structure's symmetry forbids piezoelectricity.", "For comparison, the crystal was relaxed again and calculated wholly in PBEsol, with a U of 6.2 eV on Ni. Its volume there is 1.6% smaller. That gives a mean electronic permittivity of 4.96 and a static one of 27.7, with the lowest vibration at 95 cm⁻¹. That relaxation, and any run in PBEsol with phonons or Berry phases, count in this record's times, but not in its values."]}, "run_times": {"this_property": ["r²SCAN+U finite-difference Γ-point phonons with their ground state (30 atoms, 24 k-points, spin-polarised): 28 min on 16 vCPUs (AMD EPYC).", "r²SCAN+U single point with Berry-phase polarisation, 28 runs (30 atoms, 4×4×4 k-mesh, spin-polarised): 74 s to 6.0 min each on 16 vCPUs, summing to 73 min.", "HSE06 single point (30 atoms, 9 k-points, spin-polarised): 3.2 min on 16 vCPUs (AMD EPYC).", "HSE06 DFPT permittivity and Born charges with their ground state (30 atoms, 9 k-points, spin-polarised): 18 min on 32 vCPUs (AMD EPYC).", "PBEsol+U single point (30 atoms, 24 k-points, spin-polarised): 16 s on 4 vCPUs (AMD EPYC).", "PBEsol+U single point, 2 runs (30 atoms, 108 k-points, spin-polarised): 41 to 44 s each on 16 vCPUs (AMD EPYC).", "PBEsol+U single point with band energies, 5 runs (30 atoms, 108 k-points, spin-polarised): from 27 s (bands at 10 k-points) to 60 s (bands at 74 k-points) on 16 vCPUs (AMD EPYC), summing to 3.9 min.", "PBEsol+U DFPT permittivity and Born charges with their ground state, 2 runs (30 atoms, spin-polarised): 2.6 min (9 k-points) and 3.2 min (24 k-points, 96-point k-mesh for the field's response in a reduced basis) on 16 vCPUs.", "PBEsol+U relaxation (30 atoms, 24 k-points, spin-polarised, 7 steps): 59 s on 16 vCPUs (AMD EPYC).", "PBEsol+U DFPT Γ-point phonons, permittivity and Born charges with their ground state (30 atoms, 24 k-points, 96-point k-mesh for the field's response in a reduced basis, spin-polarised): 44 min on 16 vCPUs (Intel Xeon).", "Together these used 52 vCPU-hours."]}}